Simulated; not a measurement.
{"formula": "TiVWMo3", "space_group": "P2_1/m", "property": "Bader charges", "method": {"name": "r²SCAN, with Bader's analysis of the density", "program": "our DFT code", "known_error": "In our tests on over 100 crystals, our DFT code's and VASP's mean charges of an element differed by 0.01 e in the median, and by about 0.3 e at most, in perchlorates, where our DFT code's match a calculation with all the electrons."}, "notes": ["Sites are numbered by element in the order of the structure's list, and are given only where an element's atoms differ by 0.05 e or more.", "A Bader charge is not an oxidation state: in a salt it's usually smaller, and in an alloy it also counts how the atoms share the space.", "Our own script averages the atoms' charges, and gives any maximum of the density on a bond between two like atoms of a non-metal or metalloid to those atoms.", "Electrons between the atoms, as in an electride, count as an atom's unless the density has a maximum there.", "The values leave out spin–orbit coupling."], "structure": {"cell": {"a": 6.961, "b": 3.127, "c": 8.878, "beta": 108.6}, "sites": [["Ti", "2e", 0.1661, 0.25, 0.2883], ["V", "2e", 0.4984, 0.25, 0.1258], ["W", "2e", 0.4946, 0.25, 0.6231], ["Mo", "2e", 0.1772, 0.25, 0.7973], ["Mo", "2e", 0.8293, 0.25, 0.962], ["Mo", "2e", 0.8344, 0.25, 0.4546]], "relaxed_in": "r²SCAN", "starting_structure": "a calculated one from the Alexandria database"}, "values": {"mean_charges_e": {"Ti": 1.18, "V": 0.63, "W": -0.62, "Mo": -0.4}, "charges_of_unlike_sites_e": {"Mo1": -0.41, "Mo2": -0.51, "Mo3": -0.27}, "mean_basin_volumes_Å3": {"Ti": 9.9, "V": 11.3, "W": 18.6, "Mo": 17.2}}, "ground_state": {"method": "r²SCAN", "program": "our DFT code", "energy_above_hull_meV_per_atom": 32, "magnetic_order": "none"}, "run_times": {"this_property": ["Our DFT code, r²SCAN single point with Bader charges (12 atoms, 480 k-points): 26 s on 16 vCPUs (AMD EPYC)."]}}